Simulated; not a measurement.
{"formula": "Sr2ZnP2", "space_group": "Cmc2_1", "property": "lattice thermal conductivity", "of": {"temperature_K": 600}, "method": {"name": "the phonons' Boltzmann equation with three-phonon, four-phonon and isotope scattering, and wave-like tunnelling between branches, on forces from r²SCAN+rVV10", "program": "The DFT code, phono3py 4.13 and FourPhonon 1.3, with our own scripts for the force constants", "known_error": "In our tests near 300 K, some in PBEsol, crystals that were too anharmonic for this method or had imaginary modes came out at 0.3 to 4 times the measured value."}, "notes": ["The crystal is taken as perfectly ordered, and any mixing of its elements on one kind of site, as in a solid solution, would usually lower the conductivity, and greatly if their masses differ widely.", "An element's sites are numbered in the order in which the structure lists them.", "Wavevectors q are in the reciprocal axes of the conventional cell. After ≡ comes the shortest equivalent one.", "The remaining notes are on the crystal's structure and ground state.", "The gap in r²SCAN+rVV10 is typically 20 to 30% too narrow, by our tests."], "caution": "Some of these results are doubtful; see the notes after them.", "structure": {"cell": {"a": 4.197, "b": 16.093, "c": 7.395}, "sites": [["Sr", "4a", 0, 0.0348, 0], ["Sr", "4a", 0, 0.2064, 0.3281], ["Zn", "4a", 0, 0.4054, 0.1412], ["P", "4a", 0, 0.165, 0.7215], ["P", "4a", 0, 0.4385, 0.7982]], "relaxed_in": "r²SCAN+rVV10", "starting_structure": "a calculated one from the Alexandria database"}, "values": {"conductivity_W_per_m_K": null}, "ground_state": {"method": "r²SCAN+rVV10", "program": "dft", "energy_above_hull_meV_per_atom": 0, "magnetic_order": "none"}, "notes_on_the_results": {"notes": ["The conductivity isn't settled, since at 600 K the calculated widths of its phonons are on average 9.3% of their frequencies, and we trust this perturbation theory only up to 8%. Without four-phonon scattering, whose calculated rates are unsure once they are so high, the mean width would be 5.3%. The fitted force constants give no imaginary phonon.", "The solution itself came to 0.68 W/(m K), as a mean over directions. That and the figures below may be far off, and count as no values. In our tests, crystals that were too anharmonic mostly came out at 0.4 to 0.9 times their measured conductivities, but CuI at 4 times. The force constants were fitted to the forces in 142 randomly displaced supercells, with Born charges found by perturbation theory with r²SCAN.", "By direction, the solution came to 0.89 W/(m K) along a, 0.41 along b and 0.72 along c.", "The heat capacity is 1.63 MJ/(m³ K). In displacements as large as classical thermal motion's, the cubic forces are 24% of the harmonic ones. The strongest bonds set that figure, which says little of a loosely held atom. Over all the modes, most of which carry little heat, the phonons' widths are on average 9.3% of their frequencies, and would be 5.3% without four-phonon scattering. Four-phonon collisions make 26% of the scattering of those that carry the heat.", "Half of the heat is carried by phonons below 55 cm⁻¹, and nine tenths below 163, in a spectrum that reaches 315. Half is carried by free paths of over 2.8 nm, in modes that hold 1.7% of the heat capacity. Half is carried by phonons that are faster than 2.0 km/s, and half by those that live longer than 1.6 ps. These medians follow whichever modes still carry the heat, so more scattering can raise them. Those figures are of the mean over directions. In the worst one, half of the heat is carried by modes that hold 0.17% of the heat capacity, and the carriers' velocities have a median component that way of 1.9 km/s, and their lifetimes a median of 2.3 ps. In the best, those are 1.3%, 1.6 km/s and 1.2 ps.", "By frequency, in steps of 25 cm⁻¹ from zero, the shares of the heat are 23, 25, 12, 14, 7, 5, 7, 1, 1 and 3%, with 3% above 250. By branch, counted from the lowest at each wavevector, the first 6 carry 17, 32, 11, 3, 4 and 4%, and the other 24 together 29%.", "These are the 8 modes with the largest shares of the heat on this mesh of 810 wavevectors, each with its number of equivalent wavevectors, its frequency, speed and lifetime, and their joint share: branch 2 at q = (0, 0, 1/9), ×2, 16 cm⁻¹, 3.2 km/s, 32 ps, 4.5%; branch 1 at q = (1/15, 0, 0), ×2, 17 cm⁻¹, 3.2 km/s, 25 ps, 3.8%; branch 1 at q = (1/15, 0, 1/9), ×4, 20 cm⁻¹, 2.6 km/s, 15 ps, 2.6%; branch 2 at q = (1/15, 0, 0), ×2, 17 cm⁻¹, 3.2 km/s, 17 ps, 2.6%; branch 2 at q = (0, 1/3, 1/9), ×4, 27 cm⁻¹, 3.1 km/s, 8.2 ps, 2.5%; branch 3 at q = (0, 0, 1/9), ×2, 22 cm⁻¹, 4.3 km/s, 8.0 ps, 2.0%; branch 2 at q = (0, 1/3, 0), ×2, 22 cm⁻¹, 3.1 km/s, 9.6 ps, 2.0%; branch 2 at q = (1/15, 1/3, 0), ×4, 24 cm⁻¹, 2.8 km/s, 6.7 ps, 1.6%. The modes nearest Γ also stand for the longer waves that the mesh misses, so their shares, and those of the lowest frequencies, depend on the mesh. The four-phonon rates are sampled at random, so the lifetime and share of a mode that is scattered mostly that way can be far off.", "It would be 52% higher without four-phonon scattering, the same with one isotope of each element, and the same by relaxation times, which treat every collision as resisting the flow. Tunnelling between modes gives 33% of it, or 0.22 W/(m K), which is left out of the shares of the heat above. Our own correction for the longest sound waves, which phono3py's mesh samples poorly, gives 7% of the conductivity. In grains of 100 nm, whose walls scatter every phonon, it is 0.62 W/(m K), or 91% as much. That includes 0.23 W/(m K) of tunnelling, which was calculated again with the walls' scattering added to the modes' widths. Of the heat in those grains, tunnelling aside, half is carried below 68 cm⁻¹ and nine tenths below 167, and the lowest three branches carry 55%. With tunnelling, the conductivity within such a grain is 0.82 W/(m K) along a, 0.39 along b and 0.66 along c. Tunnelling isn't calculated again for the mean values without four-phonon scattering and with one isotope of each element, but is held at 0.22 W/(m K).", "By the fitted force constants, the lowest optical mode at Γ is 68 cm⁻¹, with 82% of its kinetic energy on Zn and 13% on Sr; and the lowest mode of the waves that double the cell, at the zone-boundary point q = (1, 0, 0) ≡ (0, 1, 0), is 42 cm⁻¹, moving the atoms mostly along c, with 55% of its kinetic energy on Zn, 33% on Sr (23% on Sr1) and 12% on P. A mode can be low because its atoms are heavy, so these shares needn't show which atom is held most loosely.", "At 600 K its phonons are strongly damped. Heat then also shifts their frequencies, which is left out, and can change the value by a third or more.", "A separate calculation of its harmonic spectrum, by frozen waves, found no imaginary mode at its own wavevectors."]}, "run_times": {"this_property": ["Drawing of randomly displaced supercells: 2 s on 4 vCPUs (AMD EPYC).", "r²SCAN+rVV10 single point, 36 runs: from 13 s (30 atoms, 2×2×2 k-mesh) to 19 s (30 atoms, 8 k-points) on 4 vCPUs (AMD EPYC), summing to 10 min.", "r²SCAN+rVV10 single point, 110 runs: from 7 s (40 atoms, 2×2×2 k-mesh) to 18 s (50 atoms, 12 k-points) on 16 vCPUs (AMD EPYC), summing to 20 min.", "r²SCAN DFPT permittivity and Born charges with their ground state (10 atoms, 120 k-points, 540-point k-mesh for the density and further k-points of its own for the field's response): 64 s on 16 vCPUs (AMD EPYC).", "phono3py and FourPhonon, phonon Boltzmann transport with three-phonon scattering and randomly sampled four-phonon processes, after a fit of force constants to given forces (10 atoms, 810 three-phonon q-points): 2.4 min on 16 vCPUs (Intel Xeon).", "Together these used 6.9 vCPU-hours."]}}